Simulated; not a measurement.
{"formula": "PdP2", "space_group": "C2/c", "property": "point defect", "of": {"defect": "Pd vacancy"}, "method": {"name": "HSE06 supercell at one k-point, with the atoms held where r²SCAN left them after a search in PBEsol, and corrected for its size", "program": "VASP 6.6.1, with our DFT code for the band gap and the permittivities, and pydefect 0.10.1 for the correction", "known_error": "This sort of defect wasn't checked systematically, but donors' levels deeper than 0.1 eV were 0.3 eV from measured ones on average, and anion vacancies' 0.5 eV."}, "notes": ["Charges from +2 to −2 were calculated, in a supercell of 54 atoms whose images lie 10.0 Å apart. There, at one mean-value k-point, away from Γ, VASP relaxed 13 defect structures with PBEsol, and then, with r²SCAN, the best at each charge that the defect held. A relaxation stops, often at its first step in the second functional, once it is predicted to gain under 4 meV more in the first or 8 meV in the second, and that gain is counted. One that runs out of steps may have up to 50 meV left. The size correction (after Kumagai and Oba) uses a static permittivity of 18 to 21 by axis."], "caution": "Some of these results are doubtful; see the notes after them.", "values": {"host_band_gap_eV": 1.0, "further_charges_may_be_stable": true}, "structure": {"cell": {"a": 6.894, "b": 5.864, "c": 5.887, "beta": 121.67}, "sites": [["Pd", "4c", 0.25, 0.25, 0], ["P", "8f", 0.1862, 0.1241, 0.334]], "relaxed_in": "r²SCAN", "starting_structure": "a calculated one from the Materials Project"}, "ground_state": {"method": "r²SCAN", "program": "our DFT code", "energy_above_hull_meV_per_atom": 0, "magnetic_order": "none"}, "notes_on_the_results": {"notes": ["VASP then ran HSE06 on three of the defect's structures and on the perfect cell, with the atoms held. Those are the states that were stable in r²SCAN or might become so, and the hybrid hasn't tested any other charge. The valence-band top is the perfect cell's highest level, moved by r²SCAN's step from its k-point to the true top, and the gap of 1.0 eV is HSE06's by our DFT code.", "A carrier that is widely spread in r²SCAN isn't shown to be localised in the hybrid. In so small a cell its exchange with itself and the size correction then make its level too deep, so that isn't settled. In our tests such acceptors came out 0.15 to 0.35 eV deeper than measured.", "As the Fermi level rises through the gap, the defect's charge goes from 0 to −1, then −2. (0/−1) isn't settled, and came out 0.55 eV above the valence-band top and 0.45 eV below the conduction-band bottom. (−1/−2) isn't settled, and came out 0.89 eV above the valence-band top and 0.11 eV below the conduction-band bottom. No positive state was found to be stable in the gap.", "Counting from the valence-band top, the study from r²SCAN's energies, in the same gap, has (0/−1) at 0.15 eV; (−1/−2) at 0.47 eV.", "At a charge of 0, its 4 nearest P (at first 2.35 Å away) move about 0.1 Å inwards. At a charge of −1, with one unpaired electron and 52% of the atoms' spin on four P, its 4 nearest P (at first 2.35 Å away) move about 0.05 Å inwards. At a charge of −2, its 4 nearest P (at first 2.35 Å away) move about 0.05 Å inwards.", "At a charge of 0 a carrier has a wide orbital, which in so small a cell gains up to 0.14 eV too much by exchange with itself, so it may be bound that much less.", "This method has missed carriers that trap themselves on low-spin Co in its oxides, so it may miss one on Pd here, and a level near a band edge may in truth be deeper. That near the conduction-band bottom, and at so high a charge, (−1/−2) may not lie in the gap at all, given the error of the correction for the cell's size.", "The study in r²SCAN has these doubts, which the hybrid hasn't tested. Two or more of the vacancy's holes can bond the anions around it in many ways, and the search began from few of those. In our tests on cations' vacancies a wider one lowered some states by over 1 eV, and changed the stable charges of 25 of 38, mostly by adding a positive one low in the gap. So at the charges that hold that many holes the energy may be too high, and a stable charge or a level may be missing or wrong.", "The remaining notes are on the crystal's structure and ground state.", "At its size, the gap in r²SCAN is typically 20 to 40% too narrow, by our tests, and can be under half the real one."]}, "run_times": {"this_property": ["Our DFT code, r²SCAN single point (6 atoms, 100 k-points): 6 s on 4 vCPUs (AMD EPYC).", "Our DFT code, HSE06 single point with band energies (6 atoms, 150 k-points, bands at 10 k-points): 81 s on 16 vCPUs (AMD EPYC).", "Our DFT code, r²SCAN single point with band energies (6 atoms, 175 k-points, bands at 4 k-points): 6 s on 4 vCPUs (AMD EPYC).", "Our DFT code, r²SCAN DFPT Γ-point phonons, permittivity and Born charges with their ground state (6 atoms, 216 k-points, 405-point k-mesh for the density and further k-points of its own for the field's response): 43 s on 16 vCPUs (AMD EPYC).", "pydefect, finite-size charge corrections, 14 runs: 1 to 3 s each on 4 vCPUs, summing to 29 s.", "Its runs, timed or not, include those on the perfect crystal, and the semilocal search for the defect's structures."]}}